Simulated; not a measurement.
{"formula": "La6CuIn2", "space_group": "P-62m", "property": "relaxed structure and formation energy", "method": {"name": "r²SCAN", "program": "dft", "known_error": "On alloys and other crystals with few anions or none in our tests, it missed measured formation enthalpies by 0.05 eV per atom and volumes by 1.5% on average. Its competing phases and elements may have used any of our builds. Put on one zero, their energies agreed within 0.13 meV per atom in nine of ten, but about one magnetic run in fifty ended in another state."}, "notes": ["The hull is built from a list of measured and predicted phases of these elements, in the same method. Most of those were relaxed by a learned potential and then loosely by DFT, which in a few left the potential's cell as it was.", "In our tests the cohesive energies of 22 transition metals missed by 0.4 eV per atom on average, and a compound carries its elements' errors in proportion.", "The states at the Fermi level are averaged over about 0.1 eV.", "A label such as La1 counts that element's sites, in the structure's order.", "The formation energy is relative to double hcp La, fcc Cu and tetragonal In.", "Our list of phases has no other structure of this formula, so none was compared.", "r²SCAN can give a metal moments that are too large, or that the real one lacks, and can choose the wrong order."], "caution": "Some of these results are doubtful; see the notes after them.", "structure": {"cell": {"a": 9.199, "c": 3.935}, "sites": [["La", "3f", 0.4041, 0, 0], ["La", "3g", 0.7549, 0, 0.5], ["Cu", "1a", 0, 0, 0], ["In", "2d", "1/3", "2/3", 0.5]], "relaxed_in": "r²SCAN", "before_relaxation": {"source": "a calculated one from the Alexandria database", "space_group": "P-62m", "cell": {"a": 9.196, "c": 3.875}, "sites": [["La", "3f", 0.4, 0, 0], ["La", "3g", 0.749, 0, 0.5], ["Cu", "1a", 0, 0, 0], ["In", "2d", "1/3", "2/3", 0.5]]}}, "values": {"formation_energy_eV_per_atom": -0.338, "energy_above_hull_meV_per_atom": 38, "cohesive_energy_eV_per_atom": 3.92, "band_gap_eV": 0.0, "states_at_fermi_level_per_eV_per_atom": 0.91, "unenhanced_sommerfeld_coefficient_mJ_per_K2_per_mol_of_atoms": 2.14, "density_g_per_cm3": 6.49, "volume_Å3_per_atom": 32.03, "magnetic_order": "antiferromagnetic", "kind_of_order_is_decided_in_this_method": false, "net_moment_μB_per_formula_unit": 0.0, "dimensions_of_bonding": 3, "is_polar": false, "nearest_neighbours_Å": {"La–Cu": 2.99, "La–In": 3.42}, "neighbours": {"La1": "4 In at 3.42 Å, 1 Cu at 3.72 Å and 8 La (2 at 3.78, 4 at 3.79 and 2 at 3.93 Å)", "La2": "2 Cu at 2.99 Å (82° apart), 2 In at 3.54 Å and 10 La at 3.78 to 3.93 Å", "Cu": "9 La (6 at 2.99 and 3 at 3.72 Å)", "In": "9 La (6 at 3.42 and 3 at 3.54 Å)"}, "shortest_distances_of_other_pairs_Å": {"Cu–Cu": 3.93, "In–In": 3.93}, "lowest_mixture_of_other_formulas": [{"formula": "La3In", "space_group": "P6_3/mmc", "share_of_atoms": 0.722, "formation_energy_eV_per_atom": -0.392, "structure_is_by_analogy": true}, {"formula": "LaCu2", "space_group": "P6/mmm", "share_of_atoms": 0.167, "formation_energy_eV_per_atom": -0.195, "structure_is_from": "the Materials Project"}, {"formula": "La5In3", "space_group": "I4/mcm", "share_of_atoms": 0.111, "formation_energy_eV_per_atom": -0.547, "structure_is_by_analogy": true}], "energy_above_that_mixture_meV_per_atom": 38}, "notes_on_the_results": {"notes": ["DFT reaches this structure both by itself and after a learned potential has taken the relaxation's first steps. No distortion of lower symmetry was looked for, except any that an order of spins or orbitals brings, so the crystal may be unstable against one.", "The La₃In in the mixture lies 6 meV per atom below a measured form, which is in space group Pm-3m (COD 1538828).", "The magnetic order is undecided, since the lowest states are too close to rank with confidence.", "In its magnetic order, a distortion shifts atoms by up to 0.04 Å, which is averaged out in the structure that is given."]}, "run_times": {"relaxation_and_ground_state": ["The learned potential PET-MAD, first guess at the structure, which DFT may not use (9 atoms): 10 s on 4 vCPUs (AMD EPYC).", "r²SCAN single point, 12 runs (9 atoms): from 14 s (144 k-points, light settings) to 2.7 min (144 k-points, spin-polarised, light settings) on 4 vCPUs (AMD EPYC), summing to 17 min.", "r²SCAN single point, 9 runs (spin-polarised): from 40 s (18 atoms, 72 k-points, light settings) to 2.6 min (18 atoms, 216 k-points) on 16 vCPUs (AMD EPYC), summing to 11 min.", "r²SCAN relaxation, 5 runs (spin-polarised): from 68 s (9 atoms, 225 k-points, 7 steps) to 4.7 min (18 atoms, 72 k-points, 6 steps) on 16 vCPUs (AMD EPYC), summing to 11 min.", "r²SCAN relaxation (9 atoms, 63 k-points, spin-polarised, 3 steps): 51 s on 4 vCPUs (AMD EPYC).", "r²SCAN single point with band energies (18 atoms, 216 k-points, bands at 108 k-points, spin-polarised): 4.7 min on 16 vCPUs (AMD EPYC).", "Together these used 8.4 vCPU-hours."]}}